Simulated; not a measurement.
{"formula": "BiSiTe3", "space_group": "P-31m", "property": "band gap under pressure", "method": {"name": "r²SCAN+rVV10, from cells of slightly less and more volume with the shape and atoms relaxed, at 0 K", "program": "dft", "known_error": "In our tests of r²SCAN on nine mostly stiff crystals without moments, the gap's dE/d ln V was on average 1.0 eV from the measured one and its dE/dP 7 meV per GPa, though a soft crystal's error per GPa can be many times that."}, "notes": ["Its molecules, chains or layers are only weakly bound to one another, so the modulus, and any slope per GPa, is rough.", "The remaining notes are on the crystal's structure and ground state.", "The ground state's two gaps alone don't show whether spin–orbit coupling has inverted the bands.", "Without spin–orbit coupling, the gap in r²SCAN+rVV10 of a compound of Pb, Bi or Po can be far wider than the real one, as it is in PbTe and Bi₂Te₃.", "With spin–orbit coupling a gap in r²SCAN+rVV10 is usually too narrow, unless the bands are inverted, so it needn't be nearer the real one than the gap without."], "caution": "Some of these results are doubtful; see the notes after them.", "structure": {"cell": {"a": 7.294, "c": 7.307}, "sites": [["Bi", "2c", "1/3", "2/3", 0], ["Si", "2e", 0, 0, 0.1583], ["Te", "6k", 0.3265, 0, 0.2724]], "relaxed_in": "r²SCAN+rVV10", "starting_structure": "a calculated one, made by putting other elements into a structure from the Materials Project or the Crystallography Open Database and relaxing it with the learned potential PET-OMat"}, "values": {"gap_slope_with_pressure_meV_per_GPa": -227, "gap_slope_with_log_volume_eV": 4.67, "least_direct_gap_slope_with_log_volume_eV": 2.98, "hydrostatic_bulk_modulus_GPa": 20.6}, "ground_state": {"method": "r²SCAN+rVV10", "program": "dft", "energy_above_hull_meV_per_atom": 0, "band_gap_eV": 0.95, "band_gap_with_spin_orbit_eV": 0.24, "magnetic_order": "none"}, "notes_on_the_results": {"notes": ["With 2% less and more volume (steps of 0.02 in ln V), and the shape and atoms relaxed, the pressure changes by +0.45 and −0.37 GPa, which is a bulk modulus of 20.6 GPa. Each 1% of volume changes a by 0.15% and c by 0.70%.", "The r²SCAN+rVV10 gap changes by −93 meV when squeezed and by +94 meV when stretched, so dE/d ln V is 4.67 eV and dE/dP is −226.9 meV per GPa.", "The least direct gap changes by −62 meV when squeezed and by +58 meV when stretched, so its dE/d ln V is 2.98 eV and its dE/dP is −144.9 meV per GPa.", "Spin–orbit coupling more than halves the gap in r²SCAN+rVV10, so these values, which leave it out, may be far off."]}, "run_times": {"this_property": ["r²SCAN+rVV10 relaxation in a fixed cell, 5 runs (10 atoms, 5×5×5 k-mesh): from 8 s (1 step) to 41 s (5 steps) on 16 vCPUs, summing to 2.0 min.", "r²SCAN+rVV10 single point with band energies, 3 runs (10 atoms, bands at 15 k-points): from 9 s to 10 s (both of those: 4×4×4 k-mesh) on 4 vCPUs (AMD EPYC), summing to 28 s.", "Together these used 35 vCPU-minutes."]}}